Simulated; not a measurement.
{"formula": "Ba5Al5Pb", "space_group": "P-6m2", "property": "electric field gradients and quadrupole couplings", "method": {"name": "r²SCAN", "program": "dft", "known_error": "In our tests on 74 crystals, 83 quadrupole couplings of various elements lay typically 10% from the measured ones, and within 25% four times in five, though small ones can be far off."}, "notes": ["The gradients are for atoms at rest. Vzz is the tensor's principal value of largest size. A coupling is the size of eQVzz/h, for the isotope's tabulated quadrupole moment Q (Stone, IAEA, INDC(NDS)-0833, 2021). A site's number counts its element's sites in the structure's order.", "Spin–orbit coupling is left out, which can move the gradients at and beside Pb. In our tests it moved some heavy elements' by next to nothing, and Bi's in Bi₂Se₃ by over half.", "We haven't compared a gradient at Pb with measurement, so the known error doesn't cover it."], "caution": "Some of these results are doubtful; see the notes after them.", "structure": {"cell": {"a": 6.076, "c": 11.281}, "sites": [["Ba", "1a", 0, 0, 0], ["Ba", "2h", "1/3", "2/3", 0.3286], ["Ba", "2i", "2/3", "1/3", 0.2025], ["Al", "2g", 0, 0, 0.3258], ["Al", "3k", 0.8221, 0.1779, 0.5], ["Pb", "1c", "1/3", "2/3", 0]], "relaxed_in": "r²SCAN", "starting_structure": "a calculated one from the Materials Project"}, "values": {"sites": {"Ba1": {"Vzz_1e21_V_per_m2": -3.09, "asymmetry": 0.0, "isotope": "137Ba", "quadrupole_coupling_size_MHz": 17.6, "highest_NQR_line_MHz": 8.81}, "Ba2": {"Vzz_1e21_V_per_m2": 1.35, "asymmetry": 0.0, "isotope": "137Ba", "quadrupole_coupling_size_MHz": 7.72, "highest_NQR_line_MHz": 3.86}, "Ba3": {"Vzz_1e21_V_per_m2": -4.95, "asymmetry": 0.0, "isotope": "137Ba", "quadrupole_coupling_size_MHz": 28.2, "highest_NQR_line_MHz": 14.1}, "Al1": {"Vzz_1e21_V_per_m2": -0.61, "asymmetry": 0.0, "Vzz_axis": "along c", "isotope": "27Al", "quadrupole_coupling_size_MHz": 2.18, "highest_NQR_line_MHz": 0.653}, "Al2": {"Vzz_1e21_V_per_m2": -1.28, "asymmetry": 0.32, "Vzz_axis": "along c", "isotope": "27Al", "quadrupole_coupling_size_MHz": 4.52, "highest_NQR_line_MHz": 1.33}, "Pb": {"Vzz_1e21_V_per_m2": 8.1, "asymmetry": 0.0}}}, "ground_state": {"method": "r²SCAN", "program": "dft", "energy_above_hull_meV_per_atom": 0, "magnetic_order": "none"}, "notes_on_the_results": {"notes": ["By Löwdin's projections, Al1's p orbital along the axis of Vzz holds 0.80 electrons, and the two across it 0.72 each on average; Al2's p orbital along the axis of Vzz holds 0.77 electrons, and the two across it 0.69 each on average. These counts move charge from anions to cations, so they compare only between sites with like neighbours, and to about 0.03 electron. In our tests an imbalance of under 0.2 electron followed the gradient poorly.", "At Ba1, Ba2, Ba3 and Pb, a coarser mesh of k-points may change the gradient by up to a quarter, or by 0.04 × 10²¹ V/m² where it is small."]}, "run_times": {"this_property": ["r²SCAN single point with electric field gradients (11 atoms, 726 k-points): 13 s on 16 vCPUs (AMD EPYC).", "r²SCAN single point with electric field gradients (11 atoms, 320 k-points): 19 s on 4 vCPUs (AMD EPYC).", "r²SCAN single point (11 atoms, 320 k-points): 22 s on 4 vCPUs (AMD EPYC).", "Together these used 6.2 vCPU-minutes."]}}